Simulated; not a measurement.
{"title": "A matched pair for the selective deposition of Al₂O₃: AlMe₃, with AcOH as the inhibitor, on W(110) and on SiO₂", "precursor": "AlMe₃ [trimethylaluminium]", "inhibitor": "AcOH [acetic acid]", "co-reactant": "H₂O [water]", "series": ["Selective deposition: each precursor, after AcOH [acetic acid], on two surfaces. The first is bare W(110), and the second is amorphous SiO₂ with 4.1 OH per nm²", "Selective deposition: AlMe₃ [trimethylaluminium], after each inhibitor, on two surfaces. The first is bare W(110), and the second is amorphous SiO₂ with 4.1 OH per nm²"], "method": "Plane-wave PAW DFT, on periodic slabs. Learned potentials quenched any glass and proposed the poses and paths, and r²SCAN+rVV10 refined the lowest, so it gives the structures, bond lengths and charges. The other functionals' energies are single points on those structures, with hybrids only where the slab has a gap. A lower pose or path may exist, and only a few sorts of first reaction were searched. On a layer those were up to three sorts at what is left of the surface, and one attack on the inhibitor.", "known_errors": "Such calculations failed our test of whether they predict a measured selectivity. A kinetic rule, which we fixed beforehand, turned their energies into a call of growth on one surface, on the other, or with no selectivity. It was right for 22 of 50 published cases (44%), where always saying “no selectivity” is right for 25. Of the 25 selective cases it got 6 and had 3 backwards, and it called 9 of the other 25 selective. Where all the functionals agreed it was right for 19 of 38. On 24 further cases it got 11, as does that same guess. This tests the slabs, the energies and that rule together, and says nothing of any one energy's accuracy. The simpler comparisons of rates that are given here weren't tested themselves, and neither they nor the methods' agreement should be read as a forecast of whether or where a film grows. Each surface is one small, ideal patch, which is taken to stay as it is. A rate is that of the most reactive site that was found, however scarce, so a face with few such sites can seem as reactive as one with many. Steps, grain boundaries, dirt, later reactions, the precursor's decomposition in the gas and the growth of nuclei are left out, so a ratio of first steps' rates isn't a film's selectivity. This method's transition states missed our check against measurements: r²SCAN+rVV10 put 18 of 19, mostly of small molecules on silicon and metals, lower against the gas than experiments do, and was off by 0.38 eV on average (76% of their mean size, or 3.7 decades in a rate at 250 °C), and rev-vdW-DF2 by 0.30 eV (59%). A second check judged r²SCAN+rVV10's mean errors by pass marks that we fixed beforehand. Its measurements are mostly of small molecules, and its desorptions mostly of weakly bound ones, near 200 K. The 55 free-energy barriers to desorption from metals were 22% off, mostly too high, which passes, but is no better than guessing one value for all (rev-vdW-DF2 was 30% off, mostly too low, and misses). Without Au and Ag r²SCAN+rVV10's error is 32%, which would miss. The 31 on bare oxides and graphite were 18% off, which passes (rev-vdW-DF2 was 29% off, and misses). The 20 prefactors of desorption were 1.5 decades off, mostly too high, which only just passes, but is no better than guessing one value for all. The 16 free-energy barriers to a first reaction on metals were 26% off, mostly too low, which misses (rev-vdW-DF2 was 26% off, mostly too low, and misses). The 14 free-energy barriers to a layer's decomposition on metals were 51% off, mostly too high, which misses, and is no better than guessing one value for all (rev-vdW-DF2 was 50% off, and misses). The worst was four times too high, in a perfect layer that left its fragments no free site, and 3 more layers gave no value. The 10 chances that a precursor reacts at a collision were 4.2 decades off, too high in 8, which misses, and is no better than guessing one value for all (rev-vdW-DF2 was 4.0 decades off, too high in 8, and misses). About half of those references are our estimates from the dose that saturates a face, whereas the calculation is for its best site. The 12 chances that H₂ or CH₄ reacts at a collision with a metal were 1.6 decades off, too high in 12, which passes (rev-vdW-DF2 was 1.0 decades off, too high in 10, and passes). The 43 full layers' densities were 27% off, which misses. On metals the outcome was right for 42 of 43 molecules that react on heating, and 18 of 27 that leave whole, which misses. Another 5 of its slowest cases hadn't ended. No rate was checked for a precursor of Mo, Ru or Hf, on a native oxide, or for any precursor on a layer. The SiO₂ slab isn't in its lowest form. The values here count from the slab as it was prepared, unless they say otherwise.", "definitions": "Energies are electronic ones, in eV, with no zero-point term. A binding energy, a top and a reaction energy count from the surface and the molecule apart, and are negative where they lie lower. A reaction's top is its highest saddle, or what stands in for one, and its products may lie higher still. Its barrier is that top above the whole molecule's bound state, as it's given. No barrier was searched between that state and the gas or a path's start, so the desorption barrier is taken as the binding's size. A reaction's values are those of the site where its path was followed, and its product may lie lower at another. A table of the fastest reaction's rates takes each method's own fastest at each temperature. But on a layer each reaction's way in from the gas was followed too, and gives the top where it's the harder step. A layer's loss counts from the intact layer, with any co-reactant apart. It's that of one of the better-held molecules, so a weaker one may go sooner, and the last ones later. A method that has no value for it is given r²SCAN+rVV10's in the fates. Those and the uptakes are a freshly dosed layer's, before any co-reactant. A star marks what is bound to the surface, and ·H a molecule or ligand that has taken up a hydrogen.", "rates": {"about": "Rates are by transition-state theory, from each named method's energies on r²SCAN+rVV10's structures, with a value for each temperature. The spread is the range of the methods' logarithms. rev-vdW-DF2 and optB88-vdW are close kin, so their agreement shows little. Gases are ideal, with their translation, rigid rotation, symmetry number and spin. Calculated vibrations are r²SCAN+rVV10's harmonic ones, of the whole molecule and of the surface's light atoms that it engages. A small imaginary one counts as real, and any under 50 cm⁻¹ is raised to that. Estimated vibrations come from a rule of ours, which turns a gas's rigid motions into soft vibrations and is fitted to calculated ones, so their prefactors are only typical ones. On 919 calculated states, most of them outside that fit, it misses the free energy's thermal part by 12% on average (about 13-fold in a rate at 280 °C), and by far more with bulky ligands, so it's shifted to match a like calculated state where there is one. For a bulky precursor that is bonded or reacting on an insulator's layer, that shift instead comes from fits of ours to how tightly its structure is held, made on about 4,000 calculated states. With each face left out in turn, they miss those states' thermal part by 5% on average (about threefold in a rate at 250 °C). They're less sure in the most crowded states, and at a top that is no saddle. On a conductor's layer the same fits are used, and are less sure, since they were made on insulators. They're corrected there by half of their mean miss on the clean face, for that precursor or else for others. Every site is taken to cover 0.2 nm², to match the calculated one, to ignore its neighbours and to trap each molecule that strikes it while it's empty. Desorption follows from that by detailed balance. “At once” marks a constant over kT/h, about 10¹³ s⁻¹, where this theory fails and no spread is given. A reaction's rate is how fast an unreacted site is converted for good, if that were its only reaction. A product can fall back until its by-product leaves, or until a further step uses it up, which is assumed to take a second. Only the time that a site spends unreacted is counted, so a rate can exceed that step's. A reaction with no barrier, whose product lies below the bound molecule, is taken straight from the gas, with no wait as that molecule, so its rate is an upper limit. A layer's group that leaves as a molecule counts as lost only once it's in the gas. An H atom that splits off an arriving molecule on a metal is assumed not to return. The rate includes the wait for a molecule, so it can't exceed the collisions, and methods that all reach that limit may still differ on the barrier. Tunnelling, other conformers and a weakly bound molecule's free gliding are left out, so the spread isn't the whole error. These are single steps on an ideal face, and not rates of growth.", "celsius": [150, 250, 350], "pressures_Pa": {"precursor": 10, "inhibitor": 100, "co-reactant": 100}}, "surfaces": {"W(110)": {"is": "bare W(110)", "work_function_eV": {"r²SCAN+rVV10": 4.99}}, "SiO₂": {"is": "amorphous SiO₂ with 4.1 OH per nm²", "note": "This is one patch of 1.5 nm² of one glass, whose sites differ from each other and from other patches'. It has strained small rings, and hollows about 5 Å deep.", "slab's_band_edges_from_the_vacuum_eV": {"r²SCAN+rVV10": {"highest_filled": -8.15, "lowest_empty": -1.93}, "HSE06-D3(BJ)": {"highest_filled": -9.09, "lowest_empty": -1.75}}}}, "precursor_on_the_clean_surfaces": {"W(110)": {"whole_molecule": {"held_by": "3 bonds between its Al and the face's W and 3 bonds between its C and the face's W", "shortest_distances_Å": {"its Al to the face's W": 2.69, "its C to the face's W": 2.55}, "bader_charge_of_the_bound_molecule_e": 0.02, "binding_energy_eV": {"r²SCAN+rVV10": -2.26, "rev-vdW-DF2": -1.84, "optB88-vdW": -1.7, "spread": "0.56 eV (25%)"}, "vibrations": "calculated", "desorption": {"log10_prefactor_per_second_at_250_C": 19.8, "log10_rate_constant_per_second": {"r²SCAN+rVV10": [-6.9, -1.7, 1.7], "rev-vdW-DF2": [-1.9, 2.3, 5.1], "optB88-vdW": [-0.3, 3.6, 6.2], "spread": [6.6, 5.3, 4.5]}}}, "fastest_reaction_by_r²SCAN+rVV10_at_250_C": {"equation": "AlMe₃ → AlMe₂* + Me*", "doubts": ["Some of these results are doubtful; see the notes after them."], "sort": "scission of its Al–Me bond", "bader_charge_of_the_gas's_atoms_at_its_end_e": -0.25, "reaction_energy_eV": {"r²SCAN+rVV10": -3.26, "rev-vdW-DF2": -2.78, "optB88-vdW": -2.52, "spread": "0.74 eV (23%)"}, "vibrations": "calculated", "notes_on_the_results": {"doubts": ["No barrier was found on the path to its product, so its rate is an upper limit.", "In its product's settled form a further bond (Al–C) is 41% longer than in the gas, and so has all but parted.", "Its reaction energy is that of a lower form of the product, to which no way was calculated."]}}, "other_reactions": [{"equation": "AlMe₃ → C₃H₈Al* + H*, by C–H scission", "doubts": ["Some of these results are doubtful; see the notes after them."], "r²SCAN+rVV10": {"reaction_energy_eV": -2.81}, "notes_on_the_results": {"doubts": ["Another proposed path, which might be lower, came to nothing in DFT."]}}]}, "SiO₂": {"cell": "1.45 nm², 101 atoms before the gas, 1×1 k-points and 540 eV", "whole_molecule": {"held_by": "1 bond between its Al and the face's O", "shortest_distances_Å": {"its Al to the face's O": 1.99}, "bader_charge_of_the_bound_molecule_e": 0.03, "binding_energy_eV": {"r²SCAN+rVV10": -1.15, "rev-vdW-DF2": -0.95, "optB88-vdW": -1.08, "HSE06-D3(BJ)": -1.1, "ωB97M-V": -1.09, "spread": "0.20 eV (17%)"}, "vibrations": "calculated", "desorption": {"log10_prefactor_per_second_at_250_C": 18.2, "log10_rate_constant_per_second": {"r²SCAN+rVV10": [5.7, 8.1, 9.7], "rev-vdW-DF2": [8.0, 10.0, 11.3], "optB88-vdW": [6.4, 8.7, 10.2], "HSE06-D3(BJ)": [6.2, 8.5, 10.0], "ωB97M-V": [6.4, 8.6, 10.2], "spread": [2.3, 1.9, 1.6]}}}, "fastest_reaction_by_r²SCAN+rVV10_at_250_C": {"equation": "O–H* + AlMe₃ → O–AlMe₂* + CH₄", "sort": "exchange of its Me with the face's O–H", "lengths_at_its_top_Å": {"O–H, parting": 1.19, "Al–C, parting": 2.09, "H–C, forming": 1.46, "Al–O, forming": 2.98}, "reaction_energy_with_the_by_product_in_the_gas_eV": {"r²SCAN+rVV10": -2.43, "rev-vdW-DF2": -2.33, "optB88-vdW": -2.48, "HSE06-D3(BJ)": -2.44, "ωB97M-V": -2.39, "spread": "0.15 eV (6%)"}, "the_same_with_the_product_settled_to_a_lower_form_which_the_rates_do_not_use_eV": {"r²SCAN+rVV10": -2.74, "rev-vdW-DF2": -2.54, "optB88-vdW": -2.68, "HSE06-D3(BJ)": -2.66, "ωB97M-V": -2.68, "spread": "0.20 eV (7%)"}, "desorption_barrier_of_the_by_product_eV": {"r²SCAN+rVV10": 0.21, "rev-vdW-DF2": 0.2, "optB88-vdW": 0.3, "HSE06-D3(BJ)": 0.24, "ωB97M-V": 0.22, "spread": "0.10 eV (48%)"}, "vibrations": "calculated", "log10_prefactor_per_second_at_250_C": 12.9}, "other_reactions": [{"equation": "AlMe₃ → AlC₂H₆* + CH₃*", "r²SCAN+rVV10": {"reaction_energy_eV": -2.67}}]}}, "inhibitor_on_the_clean_surfaces": {"W(110)": {"doubts": ["Some of these results are doubtful; see the notes after them."], "whole_molecule": {"held_by": "1 bond between its C and the face's W and 3 bonds between its O and the face's W", "shortest_distances_Å": {"its C to the face's W": 2.2, "its O to the face's W": 2.11}, "its_most_stretched_bond": "C–O, by 21%", "bader_charge_of_the_bound_molecule_e": -1.06, "binding_energy_eV": {"r²SCAN+rVV10": -2.12, "rev-vdW-DF2": -1.82, "optB88-vdW": -1.83, "spread": "0.30 eV (14%)"}, "vibrations": "calculated", "desorption": {"log10_prefactor_per_second_at_250_C": 18.9, "log10_rate_constant_per_second": {"r²SCAN+rVV10": [-5.9, -1.2, 2.0], "rev-vdW-DF2": [-2.4, 1.7, 4.5], "optB88-vdW": [-2.5, 1.6, 4.4], "spread": [3.5, 2.9, 2.5]}}}, "fastest_reaction_by_r²SCAN+rVV10_at_250_C": {"equation": "AcOH → OAc* + H*, by O–H scission", "sort": "scission of its O–H bond", "lengths_at_its_top_Å": {"O–H, parting": 1.28}, "bader_charge_of_the_gas's_atoms_at_its_end_e": -1.18, "reaction_energy_eV": {"r²SCAN+rVV10": -3.07, "rev-vdW-DF2": -2.72, "optB88-vdW": -2.76, "spread": "0.35 eV (11%)"}, "vibrations": "calculated and estimated", "log10_prefactor_per_second_at_250_C": 15.1}, "other_reactions": [{"equation": "AcOH → C₂H₃O₂* + H*, by C–H scission", "doubts": ["Some of these results are doubtful; see the notes after them."], "r²SCAN+rVV10": {"reaction_energy_eV": -2.24}, "notes_on_the_results": {"doubts": ["Its reaction energy is that of a lower form of the product, to which no way was calculated."]}}], "notes_on_the_results": {"doubts": ["The bound molecule has a bond far longer than in the gas (C–O, by 21%), so it's only loosely called whole."]}}, "SiO₂": {"cell": "1.45 nm², 101 atoms before the gas, 1×1 k-points and 540 eV", "whole_molecule": {"held_by": "2 hydrogen bonds between its O and the face's H and 1 hydrogen bond between its H and the face's O", "shortest_distances_Å": {"its O to the face's H": 1.74, "its H to the face's O": 1.82}, "bader_charge_of_the_bound_molecule_e": 0.03, "binding_energy_eV": {"r²SCAN+rVV10": -1.1, "rev-vdW-DF2": -1.05, "optB88-vdW": -1.18, "HSE06-D3(BJ)": -1.12, "ωB97M-V": -1.06, "spread": "0.13 eV (12%)"}, "vibrations": "calculated", "desorption": {"log10_prefactor_per_second_at_250_C": 17.8, "log10_rate_constant_per_second": {"r²SCAN+rVV10": [5.9, 8.2, 9.7], "rev-vdW-DF2": [6.5, 8.7, 10.1], "optB88-vdW": [4.9, 7.4, 9.0], "HSE06-D3(BJ)": [5.7, 8.0, 9.6], "ωB97M-V": [6.4, 8.6, 10.0], "spread": [1.6, 1.3, 1.1]}}}, "fastest_reaction_by_r²SCAN+rVV10_at_250_C": {"equation": "OH* + AcOH → OAc* + H₂O", "sort": "condensation of its O–H with the face's O–H group", "lengths_at_its_top_Å": {"O–H, parting": 1.17, "Si–O, parting": 1.78, "H–O, forming": 1.22, "Si–O, forming": 1.84}, "reaction_energy_with_the_by_product_in_the_gas_eV": {"r²SCAN+rVV10": 0.02, "rev-vdW-DF2": 0.08, "optB88-vdW": -0.01, "HSE06-D3(BJ)": 0.03, "ωB97M-V": -0.02, "spread": "0.10 eV"}, "the_same_with_the_product_settled_to_a_lower_form_which_the_rates_do_not_use_eV": {"r²SCAN+rVV10": -0.14, "rev-vdW-DF2": -0.14, "optB88-vdW": -0.2, "HSE06-D3(BJ)": -0.17, "ωB97M-V": -0.16, "spread": "0.06 eV (43%)"}, "desorption_barrier_of_the_by_product_eV": {"r²SCAN+rVV10": 0.55, "rev-vdW-DF2": 0.53, "optB88-vdW": 0.59, "HSE06-D3(BJ)": 0.54, "ωB97M-V": 0.48, "spread": "0.11 eV (20%)"}, "vibrations": "calculated", "log10_prefactor_per_second_at_250_C": 12.2}, "other_reactions": [{"equation": "AcOH → OAc* + H*, by O–H scission, opening one of the face's Si–O bonds", "doubts": ["Its top is the highest structure on the lowest way through all that DFT's search calculated, and may be no true saddle.", "Some of these results are doubtful; see the notes after them."], "r²SCAN+rVV10": {"reaction_energy_eV": -0.92}, "notes_on_the_results": {"doubts": ["At 250 °C its product mostly falls back.", "Its top has no imaginary vibration among the atoms that were moved, so it's very flat, or needs more of the face to move."]}}]}}, "inhibitor_layers": {"W(110)": {"molecules_in_the_cell": 11, "molecules_per_nm2": 7.4, "height_Å": 4.7, "bonds_to_the_face": {"O–W": {"for_each_molecule": 1.9, "mean_Å": 2.08}}, "share_of_the_face_hidden_from_above": 0.98, "widest_opening_from_above_Å": 0.5, "widest_opening_with_one_missing_Å": 0.9, "energy_of_adding_the_first_eV": {"r²SCAN+rVV10": -2.27, "rev-vdW-DF2": -2.1, "optB88-vdW": -2.2, "spread": "0.17 eV (7%)"}, "loss_by_heat": {"equation": "C₂H₃O₂* → C₂H₃O* + O*", "doubts": ["An acid's layer on a metal may also decompose by C–H scission, which wasn't searched, and so may go far sooner than this.", "Some of these results are doubtful; see the notes after them."], "reaction_energy_eV": {"r²SCAN+rVV10": 2.0, "rev-vdW-DF2": 1.94, "optB88-vdW": 1.96, "spread": "0.06 eV (3%)"}, "vibrations": "calculated and estimated", "log10_rate_of_crossing_its_top_per_molecule_per_second": {"r²SCAN+rVV10": [-12.4, -7.5, -4.1], "rev-vdW-DF2": [-11.5, -6.8, -3.5], "optB88-vdW": [-12.0, -7.2, -3.9], "spread": [0.9, 0.7, 0.6]}, "notes_on_the_results": {"doubts": ["By r²SCAN+rVV10 at 250 °C its product mostly falls back, so its rate of crossing is an upper limit on its decomposing by this path.", "In C₂H₃O₂* → C₂H₃O* + O* nothing was followed to the gas. Its products lie where the path ended, which may be far above their lowest places. So the molecule may decompose nearly as fast as it crosses that top.", "The layer is crowded, in that its weakest molecule gains 1.5 eV less than a lone one in r²SCAN+rVV10. Any one molecule's loss can relieve that, so a fast loss may only thin the layer."]}}, "loss_by_H₂O": {"equation": "C₂H₃O₂* + H₂O → AcOH + OH*", "doubts": ["Some of these results are doubtful; see the notes after them."], "reaction_energy_with_the_by_product_in_the_gas_eV": {"r²SCAN+rVV10": 1.15, "optB88-vdW": 1.14}, "the_same_with_the_product_settled_to_a_lower_form_which_the_rates_do_not_use_eV": {"r²SCAN+rVV10": 0.74, "rev-vdW-DF2": 0.55, "optB88-vdW": 0.64, "spread": "0.19 eV (26%)"}, "vibrations": "calculated", "log10_rate_per_molecule_per_second": {"r²SCAN+rVV10": [-23.5, -18.8, -15.6], "rev-vdW-DF2": [-25.2, -20.2, -16.8], "optB88-vdW": [-25.2, -20.1, -16.7], "spread": [1.7, 1.4, 1.2]}, "notes_on_the_results": {"doubts": ["Its saddle is DFT's version of a proposed path's top, and wasn't joined to the reactants and the product, so a higher one may lie on the way.", "The layer is crowded, in that its weakest molecule gains 1.5 eV less than a lone one in r²SCAN+rVV10. Any one molecule's loss can relieve that, so a fast loss may only thin the layer."]}}}, "SiO₂": {"form": "a layer of C₂H₃O₂ from AcOH, held by O–Si bonds, in place of some of the face's OH (AcOH + OH* → C₂H₃O₂* + H₂O)", "molecules_in_the_cell": 5, "molecules_per_nm2": 3.4, "height_Å": 2.2, "bonds_to_the_face": {"O–Si": {"for_each_molecule": 1.0, "mean_Å": 1.65}}, "hydrogen_bonds": {"the face's O–H to its O": {"for_each_molecule": 0.2, "mean_Å": 1.73}}, "share_of_the_face_hidden_from_above": 0.6, "widest_opening_from_above_Å": 4.5, "widest_opening_with_one_missing_Å": 7.0, "face's_protons_left_in_the_cell": {"O–H": 1}, "energy_of_adding_the_first_eV": {"r²SCAN+rVV10": -0.14, "rev-vdW-DF2": -0.14, "optB88-vdW": -0.2, "HSE06-D3(BJ)": -0.17, "ωB97M-V": -0.16, "spread": "0.06 eV (43%)"}, "loss_by_heat": {"equation": "C₂H₃O₂* + H* → AcOH", "doubts": ["Some of these results are doubtful; see the notes after them."], "reaction_energy_with_the_by_product_in_the_gas_eV": {"r²SCAN+rVV10": 1.58, "rev-vdW-DF2": 1.35, "optB88-vdW": 1.54, "HSE06-D3(BJ)": 1.57, "ωB97M-V": 1.6, "spread": "0.25 eV (16%)"}, "vibrations": "calculated", "log10_rate_per_molecule_per_second": {"r²SCAN+rVV10": [0.2, 3.3, 5.2], "rev-vdW-DF2": [4.8, 6.3], "optB88-vdW": [0.8, 3.9, 5.8], "HSE06-D3(BJ)": [0.0, 2.8], "ωB97M-V": [0.0, 3.3, 5.2]}, "notes_on_the_results": {"doubts": ["The step C₂H₃O₂* + H* → AcOH uses up a cell's 1 remaining acidic H, so by itself it can take at most 1 of its 5 molecules, and only thins the layer.", "The layer is crowded, in that its weakest molecule gains 0.3 eV less than a lone one in r²SCAN+rVV10. Any one molecule's loss can relieve that, so a fast loss may only thin the layer."]}}, "loss_by_H₂O": {"equation": "C₂H₃O₂* + H₂O → AcOH + OH*", "doubts": ["Some of these results are doubtful; see the notes after them."], "reaction_energy_with_the_by_product_in_the_gas_eV": {"r²SCAN+rVV10": 0.1, "rev-vdW-DF2": 0.1, "optB88-vdW": 0.23, "ωB97M-V": 0.18}, "vibrations": "calculated", "log10_rate_per_molecule_per_second": {"r²SCAN+rVV10": [2.2, 2.0, 1.9], "rev-vdW-DF2": [1.5, 1.4, 1.3], "optB88-vdW": [1.3, 1.3, 1.2], "HSE06-D3(BJ)": [0.7, 0.7, 0.8], "ωB97M-V": [-0.1, 0.1, 0.3], "spread": [2.3, 1.9, 1.6]}, "notes_on_the_results": {"doubts": ["One of its bonds parts where no saddle was located, so its saddle is that of another stage.", "The layer is crowded, in that its weakest molecule gains 0.3 eV less than a lone one in r²SCAN+rVV10. Any one molecule's loss can relieve that, so a fast loss may only thin the layer."]}}}}, "precursor_on_a_full_layer": {"W(110)": {"cell": "1.48 nm², with 161 atoms in the slab and its layer, 2×2 k-points and a cutoff of 540 eV", "whole_molecule": {"held_by": "bonding of its Al to an inhibitor's O", "shortest_distances_Å": {"its Al to an inhibitor's O": 1.94}, "height_of_its_Al_above_the_undisturbed_layer's_highest_heavy_atom_Å": 2.1, "bader_charge_of_the_bound_molecule_e": 0.02, "binding_energy_eV": {"r²SCAN+rVV10": -1.3, "rev-vdW-DF2": -1.07, "optB88-vdW": -1.24, "spread": "0.23 eV (18%)"}, "vibrations": "estimated", "desorption": {"log10_prefactor_per_second_at_250_C": 19.2, "log10_rate_constant_per_second": {"r²SCAN+rVV10": [7.4, 9.3], "rev-vdW-DF2": [7.3, 9.6, 11.1], "optB88-vdW": [5.2, 7.9, 9.7]}}}, "other_reactions": [{"equation": "AlMe₃ → C₃H₈Al* + H*, by C–H scission", "doubts": ["Some of these results are doubtful; see the notes after them."], "r²SCAN+rVV10": {"reaction_energy_eV": 2.0}, "notes_on_the_results": {"doubts": ["The search moved inhibitors by up to 2.8 Å across the face, and the energies include that. No barrier to those moves was calculated, so the layer may block more than this shows."]}}]}, "SiO₂": {"note": "These take the layer as given, though r²SCAN+rVV10 doesn't show it to stay at 150 or 250 or 350 °C.", "cell": "1.45 nm², with 126 atoms in the slab and its layer, 1×1 k-points and a cutoff of 540 eV", "not_searched": ["The clean face's reaction AlMe₃ → AlC₂H₆* + CH₃* wasn't searched here."], "whole_molecule": {"held_by": "bonding of its Al to an inhibitor's O", "shortest_distances_Å": {"its Al to an inhibitor's O": 1.94}, "height_of_its_Al_above_the_undisturbed_layer's_highest_heavy_atom_Å": 0.4, "bader_charge_of_the_bound_molecule_e": 0.02, "binding_energy_eV": {"r²SCAN+rVV10": -1.25, "rev-vdW-DF2": -1.06, "optB88-vdW": -1.25, "HSE06-D3(BJ)": -1.18, "ωB97M-V": -1.23, "spread": "0.19 eV (15%)"}, "vibrations": "estimated", "desorption": {"log10_prefactor_per_second_at_250_C": 17.3, "log10_rate_constant_per_second": {"r²SCAN+rVV10": [3.8, 6.4, 8.1], "rev-vdW-DF2": [6.1, 8.2, 9.7], "optB88-vdW": [3.9, 6.4, 8.2], "HSE06-D3(BJ)": [7.0, 8.7], "ωB97M-V": [4.0, 6.6, 8.3]}}}, "fastest_reaction_by_r²SCAN+rVV10_at_250_C": {"equation": "O–H* + AlMe₃ → O–AlMe₂* + CH₄", "sort": "exchange of its Me with the face's O–H", "lengths_at_its_top_Å": {"Al–C, parting": 2.12, "H–C, forming": 1.33, "Al–O, forming": 3.02}, "reaction_energy_with_the_by_product_in_the_gas_eV": {"r²SCAN+rVV10": -2.5, "rev-vdW-DF2": -2.25, "optB88-vdW": -2.46, "HSE06-D3(BJ)": -2.39, "ωB97M-V": -2.48, "spread": "0.25 eV (10%)"}, "desorption_barrier_of_the_by_product_eV": {"r²SCAN+rVV10": 0.17, "rev-vdW-DF2": 0.16, "optB88-vdW": 0.23, "HSE06-D3(BJ)": 0.19, "ωB97M-V": 0.19, "spread": "0.07 eV (41%)"}, "vibrations": "calculated and estimated", "log10_prefactor_per_second_at_250_C": 11.5}}}, "precursor_on_a_layer_with_one_molecule_missing": {"W(110)": {"cell": "1.48 nm², with 154 atoms in the slab and its layer, 2×2 k-points and a cutoff of 540 eV", "doubts": ["Some of these results are doubtful; see the notes after them."], "whole_molecule": {"held_by": "bonding of its Al to an inhibitor's O and bonding of its C to the face's W", "shortest_distances_Å": {"its C to the face's W": 2.67, "its Al to an inhibitor's O": 1.94}, "height_of_its_Al_above_the_undisturbed_layer's_highest_heavy_atom_Å": -0.3, "bader_charge_of_the_bound_molecule_e": 0.1, "binding_energy_eV": {"r²SCAN+rVV10": -0.44, "rev-vdW-DF2": 0.0, "optB88-vdW": -0.16, "spread": "0.44 eV (100%)"}, "vibrations": "estimated", "desorption": {"log10_rate_constant_per_second": {"r²SCAN+rVV10": ["at once", "at once", "at once"], "rev-vdW-DF2": ["at once", "at once", "at once"], "optB88-vdW": ["at once", "at once", "at once"]}}}, "fastest_reaction_by_r²SCAN+rVV10_at_250_C": {"equation": "AlMe₃ → C₃H₈Al* + H*, by C–H scission", "doubts": ["Some of these results are doubtful; see the notes after them."], "sort": "scission of one of its C–H bonds", "lengths_at_its_top_Å": {"C–H, parting": 1.65}, "reaction_energy_eV": {"r²SCAN+rVV10": -0.39, "rev-vdW-DF2": 0.1, "optB88-vdW": -0.01, "spread": "0.49 eV (126%)"}, "vibrations": "estimated", "log10_prefactor_per_second_at_250_C": 12.5, "notes_on_the_results": {"doubts": ["By r²SCAN+rVV10 at 250 °C its H could return within a second, so its rate holds only if that H is carried off.", "The search moved inhibitors by up to 2.7 Å across the face, and the energies include that. No barrier to those moves was calculated, so the layer may block more than this shows."]}}, "notes_on_the_results": {"doubts": ["The search moved inhibitors by up to 2.6 Å across the face, and the energies include that. No barrier to those moves was calculated, so the layer may block more than this shows.", "The precursor binds less strongly here than on the full layer. That layer's pose was tried here too, less the missing molecule, and did worse than there."]}}, "SiO₂": {"note": "These take the layer as given, though r²SCAN+rVV10 doesn't show it to stay at 150 or 250 or 350 °C.", "cell": "1.45 nm², with 121 atoms in the slab and its layer, 1×1 k-points and a cutoff of 540 eV", "not_searched": ["The clean face's reaction AlMe₃ → AlC₂H₆* + CH₃* wasn't searched here."], "whole_molecule": {"held_by": "bonding of its Al to an inhibitor's O", "shortest_distances_Å": {"its Al to an inhibitor's O": 1.98}, "height_of_its_Al_above_the_undisturbed_layer's_highest_heavy_atom_Å": 0.1, "bader_charge_of_the_bound_molecule_e": 0.03, "binding_energy_eV": {"rev-vdW-DF2": -0.96, "HSE06-D3(BJ)": -1.06, "ωB97M-V": -1.11}, "vibrations": "estimated", "desorption": {"log10_prefactor_per_second_at_250_C": 17.4, "log10_rate_constant_per_second": {"r²SCAN+rVV10": [5.4, 7.7, 9.2], "rev-vdW-DF2": [7.4, 9.4, 10.6], "optB88-vdW": [5.4, 7.7, 9.2], "HSE06-D3(BJ)": [6.2, 8.4, 9.8], "ωB97M-V": [5.7, 7.9, 9.4], "spread": [2.0, 1.7, 1.4]}}}, "fastest_reaction_by_r²SCAN+rVV10_at_250_C": {"equation": "O–H* + AlMe₃ → O–AlMe₂* + CH₄", "sort": "exchange of its Me with the face's O–H", "lengths_at_its_top_Å": {"O–H, parting": 1.12, "Al–C, parting": 2.09, "H–C, forming": 1.58, "Al–O, forming": 1.92}, "reaction_energy_with_the_by_product_in_the_gas_eV": {"rev-vdW-DF2": -1.97, "optB88-vdW": -2.16, "HSE06-D3(BJ)": -2.04}, "desorption_barrier_of_the_by_product_eV": {"rev-vdW-DF2": 0.12, "optB88-vdW": 0.19, "HSE06-D3(BJ)": 0.14}, "vibrations": "calculated and estimated", "log10_prefactor_per_second_at_250_C": 12.0}}}, "comparison": {"about": "These are calculated steps on ideal slabs, and no forecast of whether or where a film grows, even where the methods agree. A rule that we built on such steps called 22 of 50 published cases of selective deposition rightly (44%), where always saying “no selectivity” gets 25. What follows comes from the same states as the rates above. The precursor's uptake is how often an empty site gains it for at least a second. Where the bound molecule stays that long, every collision is assumed to count, less any that a calculated saddle before that state turns back. Otherwise it's the collisions times the chance of its likeliest reaction that leaves its central atom there. It has a range where a product can fall back or carry that atom off, or where the whole molecule, if it ignored its neighbours, would fill most sites but leaves within a second, as the further step that uses that state up takes a second or no time. Where r²SCAN+rVV10 has a by-product leave within that second, its calculated exit is the further step, and gives no range. By our own criterion the inhibitor stays where a lone molecule takes the layer's form within 100 s at 100 Pa, and then can't return to the gas within a second. A form that loses an H to a metal, or an acidic one to a bare metallic nitride's N or a metal's adsorbed O (whose hop to the metal is assumed), stays instead unless it's over 0.2 eV uphill in free energy, with that H adsorbed or gone as H₂ at 0.1 Pa, and always where we lack the H's energy. The layer is then taken to be complete, unless heat removes one of its molecules, or takes one over the top of a scission on a metal (other than a β hydrogen's), within a second, which may only thin it, and the precursor then has no rate. Nor has it where a form that wouldn't last crosses such a top, or loses one of two fragments other than H, sooner than it returns to the gas. Otherwise, where no form stays the surface is taken to be clean, though a few molecules may still break there, and where only another form does, whose layer wasn't calculated, the precursor has no rate. A layer is full by our own cut-off on what a further molecule gains, and a missing molecule's site is as it was before the inhibitor came. Further bonds, cross-links and reactions of a molecule's leftover ligands are left out, and only a few sorts of loss were searched. A form that has given off a by-product is assumed not to return, though on a hydroxylated oxide it might, by taking a neighbouring OH's proton.", "the_inhibitor's_fate": {"W(110)": {"note": "These leave out a possible way of decomposing, which wasn't searched.", "r²SCAN+rVV10": ["stays", "stays", "stays"], "rev-vdW-DF2": ["stays", "stays", "stays but may not fill its layer"], "optB88-vdW": ["stays", "stays", "stays"]}, "SiO₂": {"r²SCAN+rVV10": ["is thinned by heat", "is thinned by heat", "is thinned by heat"], "rev-vdW-DF2": ["is thinned by heat", "is thinned by heat", "is thinned by heat"], "optB88-vdW": ["is thinned by heat", "is thinned by heat", "is thinned by heat"], "HSE06-D3(BJ)": ["stays", "is thinned by heat", "is thinned by heat"], "ωB97M-V": ["is thinned by heat", "is thinned by heat", "is thinned by heat"]}}, "log10_of_the_precursor's_uptake_on_W(110)_over_that_on_SiO₂": {"without the inhibitor": {"r²SCAN+rVV10": [0.0, 0.0, 0.0], "rev-vdW-DF2": [0.0, 0.0, 0.0], "optB88-vdW": [0.0, 0.0, 0.0], "spread": [0.0, 0.0, 0.0]}}, "at_250_C": {"the inhibitor": "By r²SCAN+rVV10, on W(110) the inhibitor stays, and on SiO₂ it is thinned by heat. On W(110) the layer may decompose far sooner than calculated, by a scission that wasn't searched. On SiO₂ heat removes a better-held molecule of the layer in about 10^-3 s (C₂H₃O₂* + H* → AcOH, +1.6 eV), but that uses up the acidic H, and so only thins it. What that leaves can differ from the calculated gap. On SiO₂ H₂O removes a better-held molecule of the layer in very roughly 10^-2 s (C₂H₃O₂* + H₂O → AcOH + OH*, +0.1 eV). What that leaves can differ from the calculated gap.", "without the inhibitor": "By r²SCAN+rVV10, on W(110) the precursor binds by 2.3 eV and stays, and is assumed to be taken up at every collision, which is an upper limit, as any barrier on its way in is left out. On SiO₂ the precursor is taken up by reacting (O–H* + AlMe₃ → O–AlMe₂* + CH₄), at about 10^4 s⁻¹. Its calculated uptake is within tenfold on the two by all 3 methods. It's over 1 s⁻¹ on both by all 3 methods."}}}